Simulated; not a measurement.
{"subject": "Segregation of N to the coincidence interface of Ir(111) with O-terminated α-quartz SiO2(0001)", "series": ["Guests at the coincidence interface of Ir(111) with O-terminated α-quartz SiO2(0001), in which the guest changes", "N at the interfaces of Ir (fcc), in which the other material or the faces that meet changes"], "method": "Plane-wave PAW r²SCAN, at a cutoff of 570 eV, with no spin–orbit coupling, zero-point energy or entropy. The periodic cell has 146 sites and one guest for every 0.83 nm² of the interface, 9.8 Å from its images. Its size is fixed, and its second interface, whose atoms are held, is 12.7 Å away across the Ir. The learned potential PET-MAD proposed forms at the interface from 100 starts. r²SCAN relaxed 7 of those forms, mostly the likeliest to be lowest. The perfect crystal, in a cell of 108 sites, was searched likewise. The starts had the guest both on sites and in holes, and an atom that it replaces goes to the perfect crystal. A guest beside a vacancy wasn't tried, and a large one may lie lower there. Nor was it tried on the sites of the SiO2 or inside that, where it may lie lower. Relaxations ran to 0.015 eV/Å, looser than the program's default, on 6 k-points with a Gaussian smearing of 0.25 eV. Each energy is a single point on 31 k-points, at a smearing of 0.15 eV, with a search for lower electronic states, extrapolated to no smearing. In those the program solves a few k-points and interpolates to the rest, which isn't its default, and the search's trials take a coarser mesh. The other cells' meshes are about as dense. The other methods are such single points on r²SCAN's lowest structures, scaled to their own volume of Ir: PBEsol (510 eV, lengths × 0.9959) and RPBE (510 eV, lengths × 1.011). Neighbours are an element's atoms up to 1.25 times as far as its nearest. A segregation energy is a form's energy less that of the guest's lowest form in the perfect crystal, so a negative one means that the interface binds it. Whether the guest would dissolve or precipitate isn't tested.", "known_errors": "In our tests on 6 cases at interfaces, twice the area moved the lowest segregation energy by 0.04 eV on average (8% of the mean size, and at most 0.11 eV), and the change in the work of separation by 0.07 eV on average (8% of the mean size, and at most 0.18 eV). Harder searches on other potentials found a form over 0.05 eV lower, in the bulk or at the interface, in none of 20 random cases, and on the faces in 4 of 20. None of those tests had a compound wire or SiO2. ", "lab_check": "Too few measurements could be compared to pass or fail our segregation energies at interfaces. Against the only one, a loosely measured enthalpy at Al's interface with Al₂O₃, r²SCAN bound the guest too weakly, by 57% of the measured size.", "clean_interface": {"method": "r²SCAN", "surface_cells_of_wire_and_partner": [13, 4], "angle_between_their_shortest_lattice_vectors_deg": 13.9, "wire_strain_percent": 0, "partner_principal_strains_percent": [-0.4, -0.4], "wire_thickness_A": 12.7, "partner_thickness_A": 11.1, "wire_atoms_in_a_full_layer": 13, "wire_atoms_added_at_the_interface": 0, "wires_outer_layers": [{"atoms": 13, "spacing_from_the_partners_first_layer_A": 1.86}], "pairs_across_the_interface": {"Ir-O": {"shortest_A": 1.94, "within_2.48_A": {"pairs_per_nm2": 14.4, "mean_A": 2.1}}, "Ir-Si": {"shortest_A": 3.01, "within_3.02_A": {"pairs_per_nm2": 1.2, "mean_A": 3.01}}}, "work_of_parting_one_layer_within_the_wire_J_m2": 5.17, "bonds_that_the_partners_bare_face_formed_A": {"O-O": [1.6, 1.61, 1.61, 1.61]}, "partner": "Every layer of it has distorted, by 0.25 to 0.74 Å.", "found_by": "learned potentials' searches over translations and the number of the wire's atoms, with the lowest forms relaxed in r²SCAN. The orientation and termination were chosen, and the interface was kept sharp."}, "in_the_perfect_crystal": [{"form": "interstitial", "r²SCAN": {"nearest_site_of_the_clean_cell_A": 1.66, "guest_to_neighbours_A": {"Ir": [1.9, 1.9, 1.9, 1.9]}, "guest_Voronoi_volume_A3": 10.3, "largest_move_of_the_host_A": 0.24, "guest_Bader_charge_e": -0.93}}, {"form": "in place of Ir", "r²SCAN": {"site_without_the_guest": {"neighbours": "12 Ir at a mean 2.72 Å", "Voronoi_volume_A3": 14.2}, "guest_off_that_site_A": 1.07, "guest_to_neighbours_A": {"Ir": [1.96, 1.96, 1.96]}, "guest_Voronoi_volume_A3": 13.2, "largest_move_of_the_host_A": 0.06, "guest_Bader_charge_e": -0.76, "above_the_lowest_eV": 0.93}}], "at_the_interface": [{"form": "interstitial, on the plane", "such_places_per_nm2": 1.2, "r²SCAN": {"nearest_site_of_the_clean_cell_A": 1.63, "guest_to_neighbours_A": {"Ir": [1.84, 1.91, 1.94]}, "guest_Voronoi_volume_A3": 12.0, "largest_move_of_the_host_A": 0.72, "guest_Bader_charge_e": -0.8, "segregation_energy_eV": -2.13}}, {"form": "interstitial, on the plane", "such_places_per_nm2": 1.2, "r²SCAN": {"nearest_site_of_the_clean_cell_A": 1.81, "guest_to_neighbours_A": {"Ir": [1.88, 1.94, 1.98], "O": [2.49, 2.79, 2.83, 2.84, 2.94]}, "guest_Voronoi_volume_A3": 11.5, "largest_move_of_the_host_A": 0.51, "guest_Bader_charge_e": -0.75, "segregation_energy_eV": -1.86}}, {"form": "interstitial, on the plane", "such_places_per_nm2": 1.2, "r²SCAN": {"nearest_site_of_the_clean_cell_A": 1.72, "guest_to_neighbours_A": {"Ir": [1.86, 1.91, 1.95], "O": [2.55, 2.74, 2.98, 3.1]}, "guest_Voronoi_volume_A3": 12.3, "largest_move_of_the_host_A": 0.71, "guest_Bader_charge_e": -0.8, "segregation_energy_eV": -1.64}}, {"form": "interstitial, on the plane", "such_places_per_nm2": 1.2, "r²SCAN": {"nearest_site_of_the_clean_cell_A": 1.78, "guest_to_neighbours_A": {"Ir": [1.87, 1.89, 2.01], "O": [2.47, 2.75, 2.76]}, "guest_Voronoi_volume_A3": 12.1, "largest_move_of_the_host_A": 0.74, "guest_Bader_charge_e": -0.75, "segregation_energy_eV": -1.51}}, {"form": "interstitial, on the plane", "such_places_per_nm2": 1.2, "r²SCAN": {"nearest_site_of_the_clean_cell_A": 1.74, "guest_to_neighbours_A": {"Ir": [1.85, 1.91, 1.93], "O": [2.52, 2.54, 2.83]}, "guest_Voronoi_volume_A3": 11.8, "largest_move_of_the_host_A": 0.62, "guest_Bader_charge_e": -0.79, "segregation_energy_eV": -1.42}}, {"form": "in place of Ir, 1.0 Å from the plane", "such_places_per_nm2": 1.2, "r²SCAN": {"site_without_the_guest": {"neighbours": "2 O at a mean 2.54 Å and 9 Ir at a mean 2.70 Å", "Voronoi_volume_A3": 14.3}, "guest_off_that_site_A": 1.01, "guest_to_neighbours_A": {"Ir": [1.94, 1.96, 2.04]}, "guest_Voronoi_volume_A3": 14.3, "largest_move_of_the_host_A": 0.66, "guest_Bader_charge_e": -0.73, "segregation_energy_eV": -1.15}}], "lowest_form": {"segregation_energy_eV": {"r²SCAN": -2.13, "PBEsol": -2.13, "RPBE": -1.88}, "agreement": "The methods agree on the sign. In r²SCAN, PBEsol and RPBE the interface binds the guest. They span 0.25 eV, or 12% of the largest."}, "cohesion": {"method": "The cell is parted between its two materials by 13 Å of vacuum, with a dipole correction, and relaxed. The change in the work of separation is the guest's energy on the faces less that in its lowest form at the interface (Rice and Wang's measure), so a positive one strengthens it and a negative one embrittles it. This is ideal brittle parting, with no plasticity, and it matters only as far as the guest gathers there. r²SCAN relaxed 4 of the potential's forms on the faces. The two materials stay joined at the cell's second interface.", "lab_check": "This sort missed its lab check, of the sign of a guest's effect on adhesion. With the guest in the lowest form that counted on either face, r²SCAN (in some cases r²SCAN+rVV10) had the right sign in 12 of 13 cases where it lowers a measured adhesion, and in 6 of 11 where it raises one (3 of 11 before we found values on oxides' faces unsound, and stopped counting them). With the guest kept on the wire's face those were 9 of 13 and 9 of 11. Most of the measurements are loose, and a bare face can be far more reactive than a real one.", "doubts": ["The bare oxygen-rich face is far more reactive than a real one, and the lowest way of pairing its oxygens wasn't searched for.", "Some of these results are doubtful; see the notes after them."], "with_the_guest_on_the_face_of_the_wire": {"form": "added, 1.1 Å beyond the outermost plane of the face of Ir", "r²SCAN": {"guest_to_neighbours_A": {"Ir": [1.94, 1.94, 1.94]}, "largest_move_of_the_host_A": 0.1, "guest_Bader_charge_e": -0.8, "change_in_work_function_eV": 0.03, "segregation_energy_eV": -3.15}, "change_in_work_of_separation_eV_per_guest": {"r²SCAN": -1.02, "PBEsol": -1.18, "RPBE": -1.24}, "at_this_coverage": {"r²SCAN": {"J_m2": -0.2, "percent_of_the_clean_work": -5.6}}, "agreement": "The methods agree on the sign. In r²SCAN, PBEsol and RPBE it lowers the work of this parting, which may not be the easiest. They span 0.22 eV, or 18% of the largest."}, "with_the_guest_on_the_face_of_the_other_material": "No value is given. That parting may be the easier one.", "notes_on_the_results": {"doubts": ["So its faces are metastable, and the value of a guest that disturbs them is unsure by up to about 3.6 eV."]}}, "structure": {"about": "The lowest form at the interface, relaxed in r²SCAN, in Å, from the guest outwards. The interface is normal to z.", "cell": [[9.515, 2.354, 0.0], [-6.797, 7.063, 0.0], [0.9, 0.048, 23.887]], "atoms": "N 0.00 0.00 0.00; Ir 1.39 0.83 -0.88; Ir -0.05 -1.91 0.05; Ir -1.52 0.90 -0.81; O -1.80 -1.56 1.10; O 1.70 -1.69 1.13; Si -2.06 -0.18 2.01; O -0.80 0.46 2.77; O -2.65 0.90 0.94; Ir 2.55 -1.56 -0.83; O 1.74 0.94 2.44; Ir -2.62 -1.59 -0.84; Ir -0.04 3.20 -0.80; Ir -0.05 1.57 -2.99; Ir 1.30 -0.77 -3.05; O -0.06 3.21 1.17; Ir -1.38 -0.78 -3.04; Si 0.60 0.73 3.55; Si 3.07 1.76 2.01; Si 2.01 -3.08 1.98; Ir 4.04 0.79 -0.81; Ir 2.69 3.15 -0.79; Ir 1.31 -3.95 -0.89; Ir -1.38 -3.92 -0.90; Ir -4.09 0.77 -0.88; O 4.06 0.82 1.14; O 2.76 3.12 1.18; Ir 2.70 1.58 -3.02; Ir -0.04 -3.13 -3.04; Ir -2.85 3.21 -0.87; Ir -2.77 1.58 -3.05; O -3.13 -0.68 3.06; O 0.85 -0.60 4.45; O 0.82 -3.62 2.90; O -1.71 -4.03 2.44; O 0.62 1.99 4.57; Ir 4.02 -0.78 -2.94; Ir 1.32 3.89 -2.99; Ir 2.66 -3.11 -3.05; Ir -1.41 3.93 -2.95; O 3.29 -2.72 2.84; Ir -4.11 -0.82 -2.96; Ir -2.77 -3.14 -3.01; Ir -0.04 0.00 -5.22; O -4.37 2.90 0.83; O -0.88 -2.58 4.58; Si -0.62 -3.87 3.62; O 3.83 2.14 3.39; Si -0.06 -1.49 5.46; Ir 5.41 -1.55 -0.80; O -2.75 2.36 4.40; O 5.47 -1.54 1.16; Ir 1.31 -2.35 -5.23; Ir 2.69 0.01 -5.23; Ir -1.40 2.36 -5.21; Ir 1.33 2.36 -5.23; Ir -2.76 0.01 -5.22; Ir -1.41 -2.35 -5.25; Si -4.34 -0.74 4.10; O -1.12 -0.59 6.28; Ir -5.48 1.54 -3.01; Si 1.41 3.09 5.48; O -4.00 0.24 5.32; Si 4.30 -3.17 4.00; O 5.01 0.10 4.61; Si -3.46 1.70 5.70; O 0.93 -2.17 6.53; O 3.99 -2.25 5.28; Ir 4.04 -2.35 -5.22; Ir -4.13 2.37 -5.25; Si 6.46 -2.49 2.03; O 2.65 2.44 6.29; O 3.27 -0.09 6.58; O 5.79 -2.92 3.45; Si 4.50 -0.82 5.83; O -2.39 1.61 6.90; O 0.32 3.71 6.50; Ir 5.40 0.00 -5.22; Ir -5.46 0.01 -5.25; Ir 1.32 0.78 -7.46; Ir -1.40 0.79 -7.45; Ir -0.05 -1.57 -7.47; Si -1.49 0.41 7.50; Ir -0.04 3.14 -7.43; Ir 2.69 -1.57 -7.44; Ir -2.77 -1.58 -7.45; Si 3.28 1.35 7.32; O -4.71 2.60 6.17; Si 1.72 -3.35 7.27; O -0.15 1.06 8.11; Ir 4.04 0.78 -7.45; Ir -4.11 0.77 -7.43; Ir -1.40 -3.93 -7.45; Ir 1.32 -3.92 -7.47; Ir -2.76 3.13 -7.46; Ir 6.75 -2.35 -5.23; Ir -6.84 2.36 -5.23; O -7.46 1.88 4.54; O 5.73 -1.11 6.83; O -2.31 -0.32 8.68; O 3.04 -2.81 8.01; O 2.39 1.38 8.65; O -4.70 -0.79 7.78; O 0.78 -4.01 8.39; Ir 5.40 -1.58 -7.46; Si 0.95 1.14 9.29; Ir -0.05 1.55 -9.63; Ir 1.33 -0.79 -9.64; Ir -1.41 -0.80 -9.66; Si -3.79 -0.80 9.13; Si -0.53 -3.73 9.27; Ir -6.83 0.79 -7.45; Ir 2.69 1.59 -9.71; O 1.00 -0.21 10.15; Ir -2.76 1.58 -9.70; Ir -0.03 -3.13 -9.72; Si 6.51 -2.30 7.57; O -0.53 -2.32 10.06; Ir 1.32 3.92 -9.61; Ir 2.69 -3.15 -9.65; Ir 4.07 -0.77 -9.66; Si 4.04 -3.15 9.23; Ir -4.13 -0.78 -9.69; Ir -1.40 3.93 -9.70; Ir -2.77 -3.13 -9.72; O 0.71 2.40 10.32; O 5.54 -3.04 8.64; O -3.04 2.52 9.99; O -4.61 0.21 10.11; O 3.75 -1.97 10.38; Ir -5.46 1.58 -9.72; O 7.71 -1.59 8.35; O 5.93 0.16 9.96; Ir -0.03 -0.08 -11.79; Ir 2.68 0.01 -11.78; Ir 1.27 2.28 -11.80; Ir -2.74 -0.01 -11.80; Ir 1.38 -2.39 -11.83; Ir -1.37 2.31 -11.86; Ir -1.42 -2.34 -11.86; Ir 4.05 -2.36 -11.82; Ir -4.07 2.34 -11.90; O -7.30 2.18 10.45; Ir -5.49 0.02 -11.85; Ir 6.26 0.07 11.94; Ir 6.77 -2.37 -11.81; Ir -6.88 2.33 -11.82"}, "run_times": ["relaxations with the learned potential PET-MAD, which propose the guest's sites, 3 runs (108 to 146 atoms): 73 to 1,123 s each on 16 vCPUs (AMD EPYC).", "r²SCAN relaxation, 3 runs (108 to 109 atoms): 135 to 290 s each on 8 vCPUs (AMD EPYC).", "r²SCAN single point, with a search for lower electronic states, in the DFT code (108 atoms): 302 s on 16 vCPUs (AMD EPYC).", "r²SCAN single point, with a search for lower electronic states, in the DFT code, 15 runs (109 to 147 atoms): 39 to 161 s each on one H200.", "r²SCAN single point, with a search for lower electronic states, in the DFT code (108 atoms): 45 s on one H100.", "PBEsol stresses of the perfect crystal, for its lattice, in the DFT code (1 atoms): 5 s on 16 vCPUs (AMD EPYC).", "PBEsol single point, with a search for lower electronic states, in the DFT code, 9 runs (108 to 147 atoms): 22 to 51 s each on one H200.", "RPBE stresses of the perfect crystal, for its lattice, in the DFT code (1 atoms): 5 s on 16 vCPUs (AMD EPYC).", "RPBE single point, with a search for lower electronic states, in the DFT code, 6 runs (109 to 147 atoms): 24 to 68 s each on one H200.", "RPBE single point, with a search for lower electronic states, in the DFT code, 3 runs (108 to 146 atoms): 26 to 38 s each on one H100.", "r²SCAN relaxation (146 atoms): 18 s on one H100.", "r²SCAN relaxation, 20 runs (146 to 147 atoms): 18 to 38 s each on one H200.", "r²SCAN relaxation (146 atoms): 539 s on 16 vCPUs (AMD EPYC)."]}